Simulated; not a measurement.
{"material": "amorphous LaAlO₃", "defect": "Ga in place of La", "method": "These results are calculated by density functional theory, in the hybrid HSE06 unless a key names another functional. The film is modelled by 6 periodic cells, with no surface, which were chosen from 8 for a low energy and a wide gap. First the learned potential PET-MAD-S 1.6 quenched them from the melt at about 60 K/ps, with springs to keep hot anions from pairing. r²SCAN then aged each by keeping whichever of over 100 local disturbances lowered it, and r²SCAN+rVV10 relaxed it to zero stress. Plain r²SCAN then relaxed its atoms once more. Each site is a random La atom of a cell. The film only relaxes about the defect, and isn't melted or annealed with it, so an impurity that was there during growth may be bonded otherwise. Our plane-wave PAW DFT code relaxed each charge at fixed volume and spin, first in r²SCAN (500 eV) from distorted starts and from the neighbouring charges' structures, and then in HSE06 (450 eV) from the best of those, at the k-point (¼, ¼, ¼), with Γ too for the band edges. Spin–orbit coupling and zero-point motion are left out. Charged cells have Kumagai and Oba's correction, and vertical levels that of Gake et al., both in our own code, with the film's dielectric constants from perturbation theory in r²SCAN, at Γ in one to three of its cells.", "known_error": "In our tests, mostly on vacancies, H and main-group guests in oxides and nitrides, a site's thermodynamic level in HSE06 moved by 0.05 eV in VASP at the same structures (root mean square), by 0.2 in a cell four times as large, and by 0.2 with 60% more starts, which moved a mean of six sites by 0.1. Most hardly moved, and a few by 1 eV or more. Those starts moved HSE06's vertical levels by 0.4 eV, and formation energies in both HSE06 and r²SCAN by 0.2, apart from two sites in Si₃N₄. Where we compared them, HSE06's gaps of such cells lay from about 1.5 eV under measured ones (SiO₂ and AlN) to about 1 over (Nb₂O₅), so whether a level near an edge is in a real film's gap isn't settled.", "check_against_measurements": "In HSE06, eleven vertical levels in amorphous oxides were 0.9 eV from measured absorption, photoemission and detrapping energies (root mean square), which misses our bar of 0.6, though an absorption also has the attraction that these leave out. The error in a change was 1.2 eV, against 2.1 for predicting none. HSE06's thermodynamic levels in two silicate glasses failed against redox potentials in melts: under 80% of pairs were in order, and changes were worse than predicting none. A melt compensates each charge and these cells don't, and the errors follow the defect's charge, by about 1 eV for each unit.", "definitions": "A level is the Fermi level at which two relaxed charges are equal in energy, whatever barrier lies between them. A vertical level keeps the atoms of its first charge, and has no attraction between electron and hole. Each method's edges are its own highest filled and lowest empty levels of the same cell with nothing added. They can be tail states, and they and the film's own traps can lie on the miscoordinated atoms that a fast quench leaves. U is the level at which a charge gains an electron less that at which it loses one. It is given only at sites where every carrier is on or beside the defect, and the spin on the Ga changes in both steps with no bond between anions made or broken, so its mean needn't be the difference of the mean levels. A carrier counts as spread if under about half of it lies in a sphere of 15 atoms' volume. So small a cell can't hold a shallow, hydrogen-like state. A state with no unpaired electron is spin-restricted. Each method has its own state of each charge, which is the lowest that it found, except that one with a spread carrier has to be 0.7 eV lower to count, and one with a carrier trapped elsewhere 0.5 eV. Charges that weren't tried can be lower, as the film itself can trap further carriers. A bond is any contact within 0.45 Å of the covalent radii's sum that no third atom bridges at over 80°. Formation energies have the Fermi level at the method's own valence edge, and exchange atoms with α-Ga and double hcp La. They leave out what the glass itself gained, where undoing the defect shows a gain. If the Ga held all the change, its formal valence would be the charge plus 3. An atom's spin or share is that in its Voronoi cell.", "charges_tried": ["+1", "0", "−1", "−2"], "site": "4 of 6", "place_angstrom": [1.97, 9.15, 6.77], "bonds_of_the_La_that_was_there_in_r2scan": "O at 2.16, O at 2.33, O at 2.51, O at 2.54, O at 2.64 Å", "the_host_cells_atoms_by_number_of_bonds_in_r2scan": {"Al": {"4": 18, "5": 3}, "La": {"5": 1, "6": 6, "7": 10, "8": 4}, "O": {"3": 24, "4": 37, "5": 2}}, "structure_before_relaxing_made_from_the_r2scan_host": {"lattice_angstrom": [[11.902, 0.351, 0.035], [0.346, 11.219, -0.423], [0.026, -0.409, 11.36]], "positions_angstrom": {"Al1": [9.3, 8.89, 8.03], "Al2": [11.75, 7.16, 7.25], "Al3": [11.86, 4.49, 6.2], "Al4": [4.35, 1.67, 6.8], "Al5": [8.43, 8.56, 0.82], "Al6": [2.98, 4.96, 9.39], "Al7": [7.0, 9.37, 9.69], "Al8": [3.85, 4.18, 2.3], "Al9": [6.9, 2.57, 5.66], "Al10": [3.5, 7.81, 3.26], "Al11": [11.81, 8.93, 9.89], "Al12": [4.44, 10.61, 8.64], "Al13": [4.52, 2.49, 10.44], "Al14": [7.47, 3.2, 0.11], "Al15": [6.92, 3.77, 2.6], "Al16": [9.24, 3.97, 4.76], "Al17": [11.14, 1.96, 3.05], "Al18": [2.06, 10.48, 10.51], "Al19": [3.44, 1.39, 0.8], "Al20": [4.9, 1.44, 3.65], "Al21": [9.99, 2.93, 9.36], "La22": [5.13, 9.78, 1.43], "La23": [1.77, 1.89, 4.65], "La24": [2.36, 7.33, 0.39], "La25": [8.06, 5.72, 7.54], "La26": [3.8, 4.68, 5.91], "La27": [9.76, 8.42, 4.97], "La28": [6.03, 10.13, 5.41], "La29": [9.62, 0.05, 11.1], "La30": [11.67, 9.86, 2.2], "La31": [8.18, 0.57, 3.15], "La32": [9.5, 5.98, 2.02], "La33": [11.05, 5.88, 10.09], "La34": [6.25, 5.96, 11.46], "La35": [5.01, 7.25, 8.21], "La36": [10.38, 0.74, 6.16], "La37": [7.34, 1.38, 8.5], "La38": [1.22, 1.65, 8.37], "La39": [0.93, 6.02, 3.69], "La40": [6.2, 6.78, 4.0], "La41": [1.05, 3.59, 0.58], "O42": [6.67, 6.02, 9.24], "O43": [5.27, 9.36, 9.53], "O44": [6.36, 11.12, 3.05], "O45": [8.87, 2.27, 10.58], "O46": [7.46, 8.31, 5.11], "O47": [4.96, 0.54, 7.99], "O48": [7.23, 2.28, 1.58], "O49": [0.37, 2.91, 2.79], "O50": [3.19, 5.73, 7.82], "O51": [6.2, 2.88, 10.28], "O52": [7.64, 4.69, 0.99], "O53": [12.26, 10.57, 10.26], "O54": [4.11, 6.01, 10.33], "O55": [9.74, 10.0, 6.77], "O56": [2.66, 10.66, 8.82], "O57": [8.08, 4.72, 3.63], "O58": [3.86, 3.14, 0.79], "O59": [9.28, 10.05, 1.13], "O60": [11.23, 5.34, 0.81], "O61": [9.39, 4.5, 8.97], "O62": [1.52, 5.15, 10.35], "O63": [2.8, 2.41, 6.84], "O64": [12.05, 8.43, -0.02], "O65": [2.43, 5.17, 1.93], "O66": [9.97, 7.36, 7.38], "O67": [11.64, 3.03, 9.91], "O68": [3.3, 3.22, 9.47], "O69": [9.7, 1.56, 8.29], "O70": [3.51, 6.43, 4.32], "O71": [8.2, 3.64, 6.13], "O72": [6.38, 2.58, 3.97], "O73": [10.9, 7.7, 3.02], "O74": [7.8, 10.93, 9.62], "O75": [3.91, 0.74, 2.31], "O76": [11.94, 5.48, 7.62], "O77": [9.17, 7.18, 0.04], "O78": [2.93, 9.75, 0.13], "O79": [1.45, 4.36, 5.23], "O80": [5.48, 4.82, 2.44], "O81": [4.25, 0.88, 5.23], "O82": [11.83, 2.78, 6.47], "O83": [4.68, 8.94, 3.89], "O84": [0.63, 7.84, 8.44], "O85": [10.08, 10.42, 3.91], "O86": [5.85, 6.05, 6.28], "O87": [10.1, 9.11, 9.56], "O88": [4.31, 0.71, 10.6], "O89": [1.86, 8.15, 2.77], "O90": [4.45, 7.54, 1.73], "O91": [7.6, 8.51, 8.27], "O92": [3.75, 3.02, 3.64], "O93": [6.97, 8.97, -0.08], "O94": [0.71, -0.14, 6.87], "O95": [4.27, 9.36, 7.08], "O96": [5.56, 2.94, 6.74], "O97": [7.63, 7.64, 2.16], "O98": [1.78, 1.26, 0.33], "O99": [10.35, 1.06, 1.81], "O100": [12.06, 0.73, 3.94], "O101": [12.3, 7.82, 5.73], "O102": [7.41, 0.93, 6.06], "O103": [10.54, 5.09, 5.1], "O104": [9.74, 2.4, 4.11], "Ga105": [1.97, 9.15, 6.77]}}, "gap_in_hse06_ev": 5.37, "gap_in_r2scan_ev": 4.31, "levels": [{"charges": "+1/0", "above_valence_edge_in_hse06_ev": 0.98, "below_conduction_edge_in_hse06_ev": 4.39, "above_valence_edge_in_r2scan_ev": 0.21, "notes_on_hse06": ["Here the spin changes on the atoms beside the Ga, and hardly on the Ga itself."]}, {"charges": "0/−1", "above_valence_edge_in_hse06_ev": 4.29, "below_conduction_edge_in_hse06_ev": 1.09, "above_valence_edge_in_r2scan_ev": 3.41}, {"charges": "−1/−2", "above_valence_edge_in_hse06_ev": 3.53, "below_conduction_edge_in_hse06_ev": 1.84, "above_valence_edge_in_r2scan_ev": 2.83}, {"charges": "0/−2", "above_valence_edge_in_hse06_ev": 3.91, "below_conduction_edge_in_hse06_ev": 1.46, "above_valence_edge_in_r2scan_ev": 3.12}], "vertical_levels": [{"from_charge": "+1", "to_charge": "0", "above_valence_edge_in_hse06_ev": 2.62, "below_conduction_edge_in_hse06_ev": 2.76}, {"from_charge": "−1", "to_charge": "0", "above_valence_edge_in_hse06_ev": 1.79, "below_conduction_edge_in_hse06_ev": 3.58}, {"from_charge": "−1", "to_charge": "−2", "above_valence_edge_in_hse06_ev": 5.14, "below_conduction_edge_in_hse06_ev": 0.23}, {"from_charge": "−2", "to_charge": "−1", "above_valence_edge_in_hse06_ev": 1.39, "below_conduction_edge_in_hse06_ev": 3.99}], "u_by_charge_in_hse06_ev": {"−1": -0.76}, "gained_by_the_glass_itself_in_hse06_ev": 0.02, "gained_by_the_glass_itself_in_r2scan_ev": 0.02, "states_in_hse06": [{"charge": "+1", "unpaired_electrons": 1, "carriers": "on or beside the defect", "lowest_of_the_charges_tried_at_fermi_levels": "below 0.98 eV", "formation_energy_in_r2scan_ev": 4.54, "correction_included_in_hse06_ev": -0.11, "bonds_of_the_added_Ga": "O at 1.79, O at 1.89, O at 1.92, O at 1.96 Å", "atoms_with_most_spin": [{"atom": "O95", "spin": 0.95, "from_the_added_atom_angstrom": 1.9, "bonds": "Ga at 1.89, La at 2.73 Å"}], "other_minima": [{"uncorrected_energy_over_this_in_hse06_ev": 0.27, "unpaired_electrons": 1}, {"uncorrected_energy_over_this_in_hse06_ev": 0.93, "unpaired_electrons": 1}], "unpaired_electrons_tried_in_either_method": [1], "starts": {"HSE06": 3, "r²SCAN": 10}, "largest_force_ev_per_angstrom": 0.041, "relaxed_positions_of_atoms_that_moved_over_0.15_angstrom": {"Al5": [8.3, 8.62, 0.73], "Al6": [2.91, 4.84, 9.44], "Al7": [6.98, 9.3, 9.53], "Al12": [4.52, 10.89, 8.94], "La28": [6.13, 10.2, 5.28], "La35": [4.79, 7.13, 8.22], "La38": [1.19, 1.47, 8.35], "O43": [5.3, 9.37, 9.05], "O50": [3.15, 5.52, 7.86], "O56": [2.79, 10.8, 8.93], "O59": [9.15, 10.1, 1.07], "O68": [3.26, 3.11, 9.57], "O74": [7.82, 10.84, 9.48], "O84": [0.72, 7.99, 8.32], "O88": [4.48, 0.75, 10.77], "O91": [7.73, 8.33, 8.28], "O93": [6.83, 9.0, -0.2], "O94": [0.48, -0.48, 7.08], "O95": [3.23, 8.82, 6.76], "O97": [7.48, 7.69, 2.04], "O101": [12.41, 8.0, 5.79], "Ga105": [1.35, 9.03, 6.78]}}, {"charge": "0", "unpaired_electrons": 0, "lowest_of_the_charges_tried_at_fermi_levels": "above 0.98 eV and below 3.91 eV", "formation_energy_in_r2scan_ev": 4.75, "bonds_of_the_added_Ga": "O at 1.80, O at 1.81, O at 1.97, O at 2.02 Å", "unpaired_electrons_tried_in_either_method": [0], "starts": {"HSE06": 1, "r²SCAN": 9}, "largest_force_ev_per_angstrom": 0.042, "relaxed_positions_of_atoms_that_moved_over_0.15_angstrom": {"Al2": [11.89, 7.34, 7.12], "Al11": [11.94, 9.05, 9.7], "Al12": [4.5, 10.82, 8.92], "La28": [5.83, 10.07, 5.37], "La35": [4.78, 7.23, 8.13], "La36": [10.53, 0.66, 6.22], "O43": [5.32, 9.36, 9.26], "O50": [3.18, 5.56, 7.84], "O64": [12.19, 8.31, -0.43], "O66": [10.1, 7.46, 7.39], "O70": [3.62, 6.27, 4.15], "O76": [12.05, 5.67, 7.61], "O84": [0.85, 8.27, 8.11], "O87": [10.24, 9.26, 9.47], "O88": [4.4, 0.72, 10.74], "O91": [7.73, 8.4, 8.29], "O94": [0.76, -0.23, 7.15], "O95": [3.73, 9.06, 6.87], "O99": [10.37, 0.96, 1.93], "O101": [12.11, 7.75, 5.47], "Ga105": [2.08, 9.6, 7.35]}}, {"charge": "−1", "unpaired_electrons": 1, "carriers": "on or beside the defect", "formation_energy_in_r2scan_ev": 8.16, "correction_included_in_hse06_ev": 0.28, "bonds_of_the_added_Ga": "O at 1.84, O at 1.90, O at 2.06 Å", "atoms_with_most_spin": [{"atom": "Ga105", "spin": 0.58}, {"atom": "O95", "spin": 0.12, "from_the_added_atom_angstrom": 1.9, "bonds": "Ga at 1.90, Al at 2.02, La at 2.55, La at 2.64 Å"}, {"atom": "O94", "spin": 0.11, "from_the_added_atom_angstrom": 1.8, "bonds": "Ga at 1.84, La at 2.40, La at 2.43, La at 3.06 Å"}], "other_minima": [{"uncorrected_energy_over_this_in_hse06_ev": 0.18, "unpaired_electrons": 1}], "unpaired_electrons_tried_in_either_method": [1], "starts": {"HSE06": 2, "r²SCAN": 17}, "largest_force_ev_per_angstrom": 0.021, "relaxed_positions_of_atoms_that_moved_over_0.15_angstrom": {"La35": [4.83, 7.3, 8.18], "La36": [10.6, 0.62, 6.21], "La38": [1.29, 1.81, 8.38], "O42": [6.53, 6.13, 9.22], "O64": [12.03, 8.54, 0.16], "O84": [0.44, 7.5, 8.72], "O94": [0.99, -0.06, 6.9], "O95": [4.17, 9.6, 7.06], "O101": [12.08, 7.62, 5.67], "Ga105": [2.28, 9.72, 7.14]}}, {"charge": "−2", "unpaired_electrons": 0, "carriers": "on or beside the defect", "lowest_of_the_charges_tried_at_fermi_levels": "above 3.91 eV", "formation_energy_in_r2scan_ev": 10.99, "correction_included_in_hse06_ev": 0.72, "bonds_of_the_added_Ga": "O at 1.90 Å", "other_minima": [{"uncorrected_energy_over_this_in_hse06_ev": 0.09, "unpaired_electrons": 0}], "unpaired_electrons_tried_in_either_method": [0, 2], "starts": {"HSE06": 2, "r²SCAN": 13}, "largest_force_ev_per_angstrom": 0.033, "relaxed_positions_of_atoms_that_moved_over_0.15_angstrom": {"Al12": [4.58, 10.67, 8.73], "Al13": [4.74, 2.15, 9.8], "Al14": [7.52, 3.12, -0.05], "Al15": [6.93, 3.75, 2.45], "Al19": [3.48, 1.59, 0.79], "La22": [5.0, 9.86, 1.27], "La25": [7.93, 5.77, 7.65], "La28": [6.08, 10.1, 5.25], "La35": [4.83, 7.38, 8.16], "La36": [10.61, 0.67, 6.14], "La37": [7.65, 1.01, 8.33], "O42": [6.46, 6.04, 9.23], "O43": [5.22, 9.35, 9.73], "O45": [8.98, 2.14, 10.51], "O47": [4.86, 1.04, 8.32], "O48": [7.33, 2.24, 1.47], "O51": [6.37, 2.68, 10.03], "O52": [7.6, 4.63, 0.83], "O55": [9.37, 10.21, 6.95], "O56": [2.81, 10.75, 8.84], "O57": [8.12, 4.63, 3.48], "O58": [3.69, 3.28, 0.93], "O64": [12.02, 8.57, 0.13], "O69": [9.78, 1.75, 8.08], "O70": [3.63, 6.36, 4.2], "O71": [8.12, 3.75, 6.05], "O76": [11.81, 5.43, 7.55], "O84": [0.44, 7.49, 8.69], "O86": [5.78, 6.18, 6.32], "O88": [4.44, 0.68, 10.75], "O91": [7.58, 8.35, 8.42], "O94": [0.72, -0.23, 7.09], "O95": [4.93, 9.75, 7.2], "O96": [5.47, 3.08, 6.56], "O99": [10.41, 0.93, 1.9], "O101": [12.03, 7.7, 5.66], "O102": [7.27, 0.98, 5.97], "Ga105": [2.1, 9.45, 7.04]}}]}